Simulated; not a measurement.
{"material": "SrZrO₃/Ba₀.₅Pb₀.₅TiO₃ on YInO₃(001)", "family": "junctions of perovskite oxides", "design": {"substrate": "YInO3", "face": "001", "first": "SrZrO3", "second": "Ba0.5Pb0.5TiO3"}, "junction": "SrZrO₃/Ba₀.₅Pb₀.₅TiO₃ on YInO₃(001)", "structure": "perovskite", "substrate": "YInO₃", "face": "(001)", "method": {"program": "dft", "version": "0.2.0 for most permittivities and relaxations of superlattices", "settings": "PAW at 520 eV. Each layer is relaxed in r²SCAN as a strained bulk crystal. Its band edges are those of a dielectric-dependent hybrid, which is PBE0 with its share of exact exchange set once to the inverse of the layer's electronic permittivity in r²SCAN. r²SCAN adds the shifts from a finer k-mesh and from spin–orbit coupling. The potentials at the atoms of an r²SCAN superlattice line up the two layers, whose middles are held while the interfaces relax, and the barriers are the mean of its two interfaces'."}, "check_against_measurements": {"summary": "The barrier for holes was compared with five measured junctions (Schafranek et al., 2011; Treske et al., 2015; Baniecki et al., 2017; Kim et al., 2019; Hoffmann et al., 2026), which are too few for a verdict. Two of the five are photoemission values that their authors think 0.3 and 0.4 eV too small, and two more junctions were left out since laboratories disagree. Its mean error was 0.58 eV in a value, more than the measured values' mean size of 0.34 eV, and 0.43 eV in a change between two junctions, which beats predicting no change (0.73 eV) only through one of the five. Two barriers calculated as 1.1 eV were measured as 0.16 and 0.30 eV, and one calculated as −0.54 eV as 0.15 eV. HSE06, which hadn't been chosen beforehand, did better on the same five, with 0.37 eV in a value and 0.16 eV in a change. The barrier for electrons did worse than predicting no change, with a mean error of 1.2 eV on six junctions, whose values were derived from valence offsets and gaps, or from tunnelling fits that their authors call underestimates (Kim et al., 2017 and 2019; Cho et al., 2021). Alloys and the gaps are unchecked.", "properties": {"barrier for holes": {"bar": "missed, with too few cases, an error in a change of 0.43 eV, against a bar of 0.35 and 0.73 for predicting no change, and an error in a value of 0.58 eV, against a bar of 0.17", "least_change_taken_as_resolved": "0.75 eV"}}, "failed": {"barrier for electrons": "an error in a change of 0.83 eV, against a bar of 0.13 and 0.27 for predicting no change"}}, "warnings": "An alloy is one small ordered cell, the interfaces are undoped, and the atoms don't vibrate. Whether a layer could be grown, or would relax its strain, separate or take another structure, is untested. Each bulk layer keeps a centre of inversion, so a ferroelectric is calculated unpolarised. The superlattice's free planes can polarise. In five junctions with a titanate, barring their moves in the plane changed the r²SCAN line-up by up to 0.05 eV. Relaxed in the DFT code's r²SCAN, eleven alloys' lattice constants lay from 0.1% below to 0.8% above the interpolated ones, so an alloy's strains can be out by that much. Two B cations in equal amounts are in rock-salt order, whose gap may be far from a random alloy's. The layers share an AO plane at one interface and a BO₂ plane at the other, and the barriers are the mean of the two. Those planes leave no charge even where the cations' valences differ, so any electron gas is left out.", "definitions": "The barrier for electrons is the second layer's conduction edge less the first's, and that for holes is the first's valence edge less the second's. Of the four methods, the last is the result, and the only one that the check against measurements speaks of. The substrate only sets the lattice in the plane. Strain is positive under tension, against a lattice that in an alloy is interpolated linearly between calculated ones.", "barriers_from_the_first_layer_into_the_second_eV": {"r²SCAN": {"electrons": -1.715, "holes": -0.625}, "HSE06": {"electrons": -1.62, "holes": -0.956}, "dielectric-dependent hybrid": {"electrons": -1.913, "holes": -1.34}, "that hybrid with spin–orbit coupling": {"electrons": -1.925, "holes": -1.337}}, "calculated_alignment": "straddling (type I)", "layers": [{"material": "SrZrO₃", "is_an_ordered_model_of_an_alloy": false, "strains_along_the_cell_vectors_in_the_plane_percent": [-2.34, -2.34], "principal_strains_in_the_plane_percent": [-2.34, -2.34], "strain_along_the_growth_percent": 1.77, "mean_bonds_A": {"Zr–O": 2.085}, "mean_B_O_B_angles_degrees": {"in the plane": 152.6, "across the plane": 160.2}, "electronic_permittivity_r2scan": 4.26, "share_of_exact_exchange": 0.235, "orbitals_of_the_edges_r2scan": {"valence": {"O 2p": 0.978, "Zr 4p": 0.005, "Sr 5s": 0.008}, "conduction": {"O 2p": 0.026, "Zr 4d": 0.974}}, "gap_eV": {"r²SCAN": 4.231, "HSE06": 5.282, "dielectric-dependent hybrid": 5.893, "that hybrid with spin–orbit coupling": 5.872}, "structure_before_relaxing_A": {"symbols": ["O", "O", "O", "O", "O", "O", "O", "O", "O", "O", "O", "O", "Zr", "Zr", "Zr", "Zr", "Sr", "Sr", "Sr", "Sr"], "cell": [[5.676, 0.0, 0.0], [0.0, 5.676, 0.0], [0.0, 0.0, 8.337613]], "positions": [[1.2771, 1.5609, -0.208425], [4.1151, 1.2771, 0.208425], [1.5609, 4.3989, -0.208425], [4.3989, 4.1151, 0.208425], [0.28382, 0.0, 2.084403], [2.55418, 2.838, 2.084403], [1.2771, 1.5609, 4.377232], [4.1151, 1.2771, 3.960381], [1.5609, 4.3989, 4.377232], [4.3989, 4.1151, 3.960381], [-0.28382, 0.0, 6.25321], [3.12182, 2.838, 6.25321], [0.0, 0.0, 0.0], [2.838, 2.838, 0.0], [0.0, 0.0, 4.168807], [2.838, 2.838, 4.168807], [2.838, 0.0, 2.084403], [0.0, 2.838, 2.084403], [2.838, 0.0, 6.25321], [0.0, 2.838, 6.25321]]}, "structure_after_relaxing_A": {"symbols": ["O", "O", "O", "O", "O", "O", "O", "O", "O", "O", "O", "O", "Zr", "Zr", "Zr", "Zr", "Sr", "Sr", "Sr", "Sr"], "cell": [[5.676, 0.0, 0.0], [0.0, 5.676, 0.0], [0.0, 0.0, 8.36541]], "positions": [[1.133997, 1.704051, 8.087863], [3.971997, 1.133949, 0.277548], [1.704003, 4.542051, 8.087863], [4.542003, 3.971949, 0.277548], [0.355123, 0.086813, 2.091353], [2.482877, 2.924813, 2.091353], [1.133997, 1.704051, 4.460253], [3.971997, 1.133949, 3.905158], [1.704003, 4.542051, 4.460253], [4.542003, 3.971949, 3.905158], [5.320877, -0.086813, 6.274058], [3.193123, 2.751187, 6.274058], [0.0, -0.0, 0.0], [2.838, 2.838, 0.0], [0.0, -0.0, 4.182705], [2.838, 2.838, 4.182705], [2.858492, -0.163271, 2.091353], [-0.020492, 2.674729, 2.091353], [2.817508, 0.163271, 6.274058], [0.020492, 3.001271, 6.274058]]}}, {"material": "Ba₀.₅Pb₀.₅TiO₃", "is_an_ordered_model_of_an_alloy": true, "strains_along_the_cell_vectors_in_the_plane_percent": [1.25, 1.25], "principal_strains_in_the_plane_percent": [1.25, 1.25], "strain_along_the_growth_percent": -0.9, "mean_bonds_A": {"Ti–O": 1.993}, "mean_B_O_B_angles_degrees": {"in the plane": 179.3, "across the plane": 180.0}, "electronic_permittivity_r2scan": 6.76, "share_of_exact_exchange": 0.148, "orbitals_of_the_edges_r2scan": {"valence": {"O 2p": 0.757, "Pb 6s": 0.242}, "conduction": {"Ti 3d": 0.998}}, "gap_eV": {"r²SCAN": 1.891, "HSE06": 2.706, "dielectric-dependent hybrid": 2.639, "that hybrid with spin–orbit coupling": 2.61}, "structure_before_relaxing_A": {"symbols": ["O", "O", "O", "O", "O", "O", "O", "O", "O", "O", "O", "O", "Ti", "Ti", "Ti", "Ti", "Ba", "Pb", "Ba", "Pb"], "cell": [[5.676, 0.0, 0.0], [0.0, 5.676, 0.0], [0.0, 0.0, 7.870183]], "positions": [[1.2771, 1.5609, -0.196732], [4.1151, 1.2771, 0.196732], [1.5609, 4.3989, -0.196732], [4.3989, 4.1151, 0.196732], [0.283833, 0.0, 1.967546], [2.554167, 2.838, 1.967546], [1.2771, 1.5609, 4.131823], [4.1151, 1.2771, 3.73836], [1.5609, 4.3989, 4.131823], [4.3989, 4.1151, 3.73836], [-0.283833, 0.0, 5.902637], [3.121833, 2.838, 5.902637], [0.0, 0.0, 0.0], [2.838, 2.838, 0.0], [0.0, 0.0, 3.935092], [2.838, 2.838, 3.935092], [2.838, 0.0, 1.967546], [0.0, 2.838, 1.967546], [2.838, 0.0, 5.902637], [0.0, 2.838, 5.902637]]}, "structure_after_relaxing_A": {"symbols": ["O", "O", "O", "O", "O", "O", "O", "O", "O", "O", "O", "O", "Ti", "Ti", "Ti", "Ti", "Ba", "Pb", "Ba", "Pb"], "cell": [[5.676, 0.0, 0.0], [0.0, 5.676, 0.0], [0.0, 0.0, 7.857417]], "positions": [[1.410519, 1.42748, 7.857245], [4.265468, 1.42747, 0.000322], [1.410532, 4.24853, 7.857095], [4.265481, 4.24852, 0.000172], [0.000294, -0.000166, 1.964354], [2.837586, 2.838098, 1.964354], [1.410519, 1.42748, 3.92888], [4.265468, 1.42747, 3.928386], [1.410532, 4.24853, 3.92903], [4.265481, 4.24852, 3.928536], [5.675706, 0.000166, 5.893063], [2.838414, 2.837902, 5.893063], [-0.0, -0.0, 0.0], [2.838, 2.838, 0.0], [-0.0, -0.0, 3.928708], [2.838, 2.838, 3.928708], [2.837979, 2e-05, 1.964354], [1.5e-05, 2.83809, 1.964354], [2.838021, -2e-05, 5.893063], [-1.5e-05, 2.83791, 5.893063]]}}], "superlattice": {"thicknesses_A": {"Ba₀.₅Pb₀.₅TiO₃": 21.6, "SrZrO₃": 27.2}, "atoms_held": [1, 3, 6, 8, 11, 14, 17, 20, 23, 26, 29, 31, 34, 36, 39, 42, 45, 48, 51, 53, 56, 59, 63, 66, 70, 73, 76, 79, 82, 85, 89, 92, 95, 98, 102, 105, 108, 111, 115, 118], "structure_before_relaxing_A": {"symbols": ["O", "O", "O", "O", "O", "O", "O", "O", "O", "O", "O", "O", "O", "O", "O", "O", "O", "O", "O", "O", "O", "O", "O", "O", "O", "O", "O", "O", "O", "O", "O", "O", "O", "Ti", "Ti", "Ti", "Ti", "Ti", "Ti", "Ti", "Ti", "Ti", "Ti", "Ti", "Ba", "Ba", "Ba", "Pb", "Pb", "Pb", "Ba", "Ba", "Pb", "Pb", "Pb", "O", "O", "O", "O", "O", "O", "O", "O", "O", "O", "O", "O", "O", "O", "O", "O", "O", "O", "O", "O", "O", "O", "O", "O", "O", "O", "O", "O", "O", "O", "O", "O", "O", "O", "O", "O", "O", "O", "O", "Zr", "Zr", "Zr", "Zr", "Zr", "Zr", "Zr", "Zr", "Zr", "Zr", "Zr", "Zr", "Zr", "Sr", "Sr", "Sr", "Sr", "Sr", "Sr", "Sr", "Sr", "Sr", "Sr", "Sr", "Sr", "Sr"], "cell": [[5.676, 0.0, 0.0], [0.0, 5.676, 0.0], [0.0, 0.0, 48.795479]], "positions": [[1.410519, 1.42748, 48.795307], [1.410519, 1.42748, 7.857245], [1.410519, 1.42748, 15.714662], [4.265468, 1.42747, 7.857739], [4.265468, 1.42747, 15.715156], [1.410532, 4.24853, 48.795157], [1.410532, 4.24853, 7.857095], [1.410532, 4.24853, 15.714512], [4.265481, 4.24852, 7.857589], [4.265481, 4.24852, 15.715006], [0.000294, 5.675834, 1.964354], [0.000294, 5.675834, 9.821771], [0.000294, 5.675834, 17.679188], [2.837586, 2.838098, 1.964354], [2.837586, 2.838098, 9.821771], [2.837586, 2.838098, 17.679188], [1.410519, 1.42748, 3.92888], [1.410519, 1.42748, 11.786297], [1.410519, 1.42748, 19.643714], [4.265468, 1.42747, 3.928386], [4.265468, 1.42747, 11.785803], [4.265468, 1.42747, 19.64322], [1.410532, 4.24853, 3.92903], [1.410532, 4.24853, 11.786447], [1.410532, 4.24853, 19.643864], [4.265481, 4.24852, 3.928536], [4.265481, 4.24852, 11.785953], [4.265481, 4.24852, 19.64337], [5.675706, 0.000166, 5.893063], [5.675706, 0.000166, 13.75048], [2.838414, 2.837902, 5.893063], [2.838414, 2.837902, 13.75048], [2.838414, 2.837902, 21.607897], [0.0, 0.0, 0.0], [0.0, 0.0, 7.857417], [0.0, 0.0, 15.714834], [2.838, 2.838, 7.857417], [2.838, 2.838, 15.714834], [0.0, 0.0, 3.928708], [0.0, 0.0, 11.786125], [0.0, 0.0, 19.643542], [2.838, 2.838, 3.928708], [2.838, 2.838, 11.786125], [2.838, 2.838, 19.643542], [2.837979, 2e-05, 1.964354], [2.837979, 2e-05, 9.821771], [2.837979, 2e-05, 17.679188], [1.5e-05, 2.83809, 1.964354], [1.5e-05, 2.83809, 9.821771], [1.5e-05, 2.83809, 17.679188], [2.838021, 5.67598, 5.893063], [2.838021, 5.67598, 13.75048], [5.675985, 2.83791, 5.893063], [5.675985, 2.83791, 13.75048], [5.675985, 2.83791, 21.607897], [1.133997, 1.704051, 23.421702], [1.133997, 1.704051, 31.787112], [1.133997, 1.704051, 40.152522], [3.971997, 1.133949, 23.976797], [3.971997, 1.133949, 32.342207], [3.971997, 1.133949, 40.707617], [3.971997, 1.133949, 0.277548], [1.704003, 4.542051, 23.421702], [1.704003, 4.542051, 31.787112], [1.704003, 4.542051, 40.152522], [4.542003, 3.971949, 23.976797], [4.542003, 3.971949, 32.342207], [4.542003, 3.971949, 40.707617], [4.542003, 3.971949, 0.277548], [0.355123, 0.086813, 25.790602], [0.355123, 0.086813, 34.156012], [0.355123, 0.086813, 42.521422], [2.482877, 2.924813, 25.790602], [2.482877, 2.924813, 34.156012], [2.482877, 2.924813, 42.521422], [1.133997, 1.704051, 28.159502], [1.133997, 1.704051, 36.524912], [1.133997, 1.704051, 44.890322], [3.971997, 1.133949, 27.604407], [3.971997, 1.133949, 35.969817], [3.971997, 1.133949, 44.335227], [1.704003, 4.542051, 28.159502], [1.704003, 4.542051, 36.524912], [1.704003, 4.542051, 44.890322], [4.542003, 3.971949, 27.604407], [4.542003, 3.971949, 35.969817], [4.542003, 3.971949, 44.335227], [5.320877, 5.589187, 21.607897], [5.320877, 5.589187, 29.973307], [5.320877, 5.589187, 38.338717], [5.320877, 5.589187, 46.704127], [3.193123, 2.751187, 29.973307], [3.193123, 2.751187, 38.338717], [3.193123, 2.751187, 46.704127], [0.0, 0.0, 23.699249], [0.0, 0.0, 32.064659], [0.0, 0.0, 40.430069], [2.838, 2.838, 23.699249], [2.838, 2.838, 32.064659], [2.838, 2.838, 40.430069], [2.838, 2.838, -0.0], [0.0, 0.0, 27.881954], [0.0, 0.0, 36.247364], [0.0, 0.0, 44.612774], [2.838, 2.838, 27.881954], [2.838, 2.838, 36.247364], [2.838, 2.838, 44.612774], [2.858492, 5.512729, 25.790602], [2.858492, 5.512729, 34.156012], [2.858492, 5.512729, 42.521422], [5.655508, 2.674729, 25.790602], [5.655508, 2.674729, 34.156012], [5.655508, 2.674729, 42.521422], [2.817508, 0.163271, 21.607897], [2.817508, 0.163271, 29.973307], [2.817508, 0.163271, 38.338717], [2.817508, 0.163271, 46.704127], [0.020492, 3.001271, 29.973307], [0.020492, 3.001271, 38.338717], [0.020492, 3.001271, 46.704127]]}, "structure_after_relaxing_A": {"symbols": ["O", "O", "O", "O", "O", "O", "O", "O", "O", "O", "O", "O", "O", "O", "O", "O", "O", "O", "O", "O", "O", "O", "O", "O", "O", "O", "O", "O", "O", "O", "O", "O", "O", "Ti", "Ti", "Ti", "Ti", "Ti", "Ti", "Ti", "Ti", "Ti", "Ti", "Ti", "Ba", "Ba", "Ba", "Pb", "Pb", "Pb", "Ba", "Ba", "Pb", "Pb", "Pb", "O", "O", "O", "O", "O", "O", "O", "O", "O", "O", "O", "O", "O", "O", "O", "O", "O", "O", "O", "O", "O", "O", "O", "O", "O", "O", "O", "O", "O", "O", "O", "O", "O", "O", "O", "O", "O", "O", "O", "Zr", "Zr", "Zr", "Zr", "Zr", "Zr", "Zr", "Zr", "Zr", "Zr", "Zr", "Zr", "Zr", "Sr", "Sr", "Sr", "Sr", "Sr", "Sr", "Sr", "Sr", "Sr", "Sr", "Sr", "Sr", "Sr"], "cell": [[5.676, 0.0, 0.0], [0.0, 5.676, 0.0], [0.0, 0.0, 48.795479]], "positions": [[1.362849, 1.368758, 48.504142], [1.410519, 1.42748, 7.857245], [1.332516, 1.430602, 15.720854], [4.265468, 1.42747, 7.857739], [4.192484, 1.447578, 15.722039], [1.428456, 4.334232, 48.521604], [1.410532, 4.24853, 7.857095], [1.353587, 4.280131, 15.707907], [4.265481, 4.24852, 7.857589], [4.208196, 4.250167, 15.721804], [0.069973, 5.56329, 1.97224], [0.000294, 5.675834, 9.821771], [-0.00545, 5.723647, 17.684919], [2.798126, 2.814345, 2.001172], [2.837586, 2.838098, 9.821771], [2.687095, 2.846586, 17.683845], [1.423679, 1.371543, 3.958532], [1.410519, 1.42748, 11.786297], [1.341168, 1.425278, 19.706619], [4.275855, 1.358717, 3.911834], [4.265468, 1.42747, 11.785803], [4.187975, 1.450388, 19.619358], [1.434492, 4.188899, 3.955426], [1.410532, 4.24853, 11.786447], [1.380557, 4.319984, 19.722776], [4.257933, 4.169385, 3.887877], [4.265481, 4.24852, 11.785953], [4.18768, 4.294349, 19.659652], [5.66277, -0.101524, 5.896723], [5.675706, 0.000166, 13.75048], [2.877574, 2.838259, 5.911396], [2.838414, 2.837902, 13.75048], [2.805453, 2.788202, 21.585402], [-0.038621, 0.045473, -0.180231], [0.0, 0.0, 7.857417], [0.099655, -0.03656, 15.72873], [2.838, 2.838, 7.857417], [2.983369, 2.833287, 15.715517], [0.003368, 0.184531, 3.896664], [0.0, 0.0, 11.786125], [0.089781, -0.056557, 19.674657], [2.790951, 2.934343, 3.941991], [2.838, 2.838, 11.786125], [3.020939, 2.83989, 19.66914], [2.827217, 0.044245, 1.934762], [2.837979, 2e-05, 9.821771], [2.888048, -0.006388, 17.689993], [-0.092102, 3.135744, 2.053469], [1.5e-05, 2.83809, 9.821771], [0.253894, 2.705455, 17.651102], [2.837436, 5.713571, 5.901978], [2.838021, 5.67598, 13.75048], [5.624471, 3.023621, 5.94044], [5.675985, 2.83791, 13.75048], [5.892716, 2.704976, 21.527982], [1.074507, 1.763154, 23.600349], [1.133997, 1.704051, 31.787112], [1.132557, 1.700899, 40.145942], [3.957212, 1.117563, 23.856898], [3.971997, 1.133949, 32.342207], [3.968582, 1.129132, 40.696614], [4.267351, 1.310983, -0.056752], [1.779986, 4.613987, 23.519471], [1.704003, 4.542051, 31.787112], [1.701648, 4.539581, 40.151073], [4.517544, 3.99921, 24.001606], [4.542003, 3.971949, 32.342207], [4.541166, 3.969422, 40.703421], [4.364693, 4.233415, 0.013382], [0.322957, 0.077318, 25.799704], [0.355123, 0.086813, 34.156012], [0.339503, 0.087348, 42.514087], [2.524429, 2.90023, 25.800602], [2.482877, 2.924813, 34.156012], [2.488053, 2.908383, 42.503207], [1.138264, 1.703222, 28.161328], [1.133997, 1.704051, 36.524912], [1.083433, 1.738004, 44.850434], [3.970819, 1.123777, 27.623363], [3.971997, 1.133949, 35.969817], [3.954385, 1.110498, 44.370515], [1.711458, 4.540298, 28.148788], [1.704003, 4.542051, 36.524912], [1.741363, 4.57903, 44.810592], [4.556224, 3.961095, 27.634543], [4.542003, 3.971949, 35.969817], [4.545978, 3.959899, 44.358681], [5.522924, 5.756955, 21.591421], [5.32607, 5.588737, 29.978802], [5.320877, 5.589187, 38.338717], [5.429267, 5.600173, 46.709983], [3.194188, 2.749849, 29.979701], [3.193123, 2.751187, 38.338717], [3.108011, 2.800772, 46.652476], [0.037527, -0.039709, 23.715215], [0.0, 0.0, 32.064659], [-0.003148, -0.000765, 40.42112], [2.843947, 2.823163, 23.725779], [2.838, 2.838, 32.064659], [2.838298, 2.835162, 40.419375], [2.818316, 2.859231, -0.0915], [0.002172, -0.000823, 27.891638], [0.0, 0.0, 36.247364], [0.013403, -0.018368, 44.589482], [2.84945, 2.836817, 27.893445], [2.838, 2.838, 36.247364], [2.814774, 2.817159, 44.583065], [2.872313, 5.523699, 25.770985], [2.858492, 5.512729, 34.156012], [2.858484, 5.505926, 42.51824], [5.675878, 2.67888, 25.805083], [5.655508, 2.674729, 34.156012], [5.651329, 2.672831, 42.521851], [2.916209, 0.021367, 21.549971], [2.820142, 0.16073, 29.972035], [2.817508, 0.163271, 38.338717], [2.833122, 0.064553, 46.721548], [0.022207, 3.00015, 29.97499], [0.020492, 3.001271, 38.338717], [-0.02404, 2.91453, 46.768775]]}}, "run_times": ["r²SCAN relaxation of a strained layer in the DFT code, 4 runs (20 atoms): 42 to 82 s each on 16 vCPUs (AMD EPYC, Intel Xeon).", "r²SCAN bands and permittivity of a strained layer in the DFT code, 2 runs (20 atoms): 110 to 145 s each on 16 vCPUs (AMD EPYC, Intel Xeon).", "r²SCAN, HSE06, dielectric-dependent hybrid and spin–orbit levels of a strained layer in the DFT code, 2 runs (20 atoms): 165 to 207 s each on 16 vCPUs (AMD EPYC).", "r²SCAN relaxation of the superlattice (120 atoms): 354 s on 16 vCPUs (Intel Xeon)."]}